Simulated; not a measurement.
{"formula": "Sn3Se3S", "space_group": "Cmcm", "property": "relaxed structure and formation energy", "method": {"name": "r²SCAN+rVV10", "program": "dft"}, "notes": ["A learned potential took the relaxation's first steps, and DFT finished it. No distortion of lower symmetry was looked for, except any that an order of spins or orbitals brings, so the crystal may be unstable against one.", "The values with spin–orbit coupling rest on a further run, with no atom moved. All the others leave it out.", "The hull is built from a list of measured and predicted phases of these elements, in the same method. Most of those were relaxed by a learned potential and then loosely by DFT, which in a few left the potential's cell as it was.", "The states at the Fermi level are averaged over about 0.1 eV.", "A label such as Sn1 counts that element's sites, in the structure's order.", "The formation energy is relative to grey Sn, trigonal Se and orthorhombic S₈."], "values": {"formation_energy_eV_per_atom": -0.371, "energy_above_hull_meV_per_atom": 109, "cohesive_energy_eV_per_atom": 3.45, "band_gap_eV": 0.0, "states_at_fermi_level_per_eV_per_atom": 0.43, "unenhanced_sommerfeld_coefficient_mJ_per_K2_per_mol_of_atoms": 1.01, "density_g_per_cm3": 5.59, "volume_Å3_per_atom": 26.51, "magnetic_order": "none", "formation_energy_with_spin_orbit_eV_per_atom": -0.363, "band_gap_with_spin_orbit_eV": 0.0, "states_at_fermi_level_with_spin_orbit_per_eV_per_atom": 0.43, "dimensions_of_bonding": 3, "is_polar": false, "nearest_neighbours_Å": {"Sn–S": 2.57, "Sn–Se": 2.85}, "neighbours": {"Sn1": "1 S at 2.57 Å and 5 Se (2 at 2.85, 2 at 2.88 and 1 at 2.93 Å) [SnSSe₅ octahedron]", "Sn2": "1 S at 2.63 Å and 5 Se (2 at 2.88, 2 at 2.89 and 1 at 2.98 Å) [SnSSe₅ octahedron, angles 85 to 99°]", "Se1": "5 Sn (2 at 2.88, 1 at 2.93 and 2 at 2.98 Å)", "Se2": "5 Sn (1 at 2.85, 2 at 2.88 and 2 at 2.89 Å)", "S": "3 Sn (1 at 2.57 and 2 at 2.63 Å)"}, "shortest_distances_of_other_pairs_Å": {"Sn–Sn": 3.87}, "lowest_mixture_of_other_formulas": [{"formula": "SnSe", "space_group": "Pnma", "share_of_atoms": 0.571, "formation_energy_eV_per_atom": -0.478, "structure_is_from": "the Materials Project"}, {"formula": "SnS2", "space_group": "P-3m1", "share_of_atoms": 0.214, "formation_energy_eV_per_atom": -0.521, "structure_is_from": "the Materials Project"}, {"formula": "SnSe2", "space_group": "P-3m1", "share_of_atoms": 0.214, "formation_energy_eV_per_atom": -0.443, "structure_is_from": "the Materials Project"}], "energy_above_that_mixture_meV_per_atom": 109}, "structure": {"cell": {"a": 11.18, "b": 11.543, "c": 5.752}, "sites": [["Sn", "4c", 0, 0.1285, 0.25], ["Sn", "8g", 0.2335, 0.3762, 0.25], ["Se", "4c", 0, 0.8746, 0.25], ["Se", "8g", 0.245, 0.6264, 0.25], ["S", "4c", 0, 0.3511, 0.25]], "relaxed_in": "r²SCAN+rVV10", "before_relaxation": {"source": "a calculated one from the Alexandria database", "space_group": "Cmcm", "cell": {"a": 11.36, "b": 11.76, "c": 5.848}, "sites": [["Sn", "4c", 0, 0.1281, 0.25], ["Sn", "8g", 0.2336, 0.3743, 0.25], ["Se", "4c", 0, 0.8792, 0.25], ["Se", "8g", 0.2477, 0.6266, 0.25], ["S", "4c", 0, 0.3464, 0.25]]}}, "notes_on_the_results": {"notes": ["Through its 5 Se and 1 S, Sn1 shares edges with 10 Sn, and corners with 2 Sn (Sn–Se–Sn 179°). Through its 5 Se and 1 S, Sn2 shares edges with 8 Sn, and corners with 6 Sn (Sn–S/Se–Sn 167 to 179°).", "Another structure of this formula, one from Alexandria in space group P2_1/m, lies 75 meV per atom below the crystal. That structure has a formation energy of −0.446 eV per atom and 26.2 Å³ per atom, and is listed with 14 atoms in its primitive cell. On its own mesh of k-points, that structure's gap is zero in r²SCAN+rVV10.", "No lower state came from starting with parallel or opposed spins."], "on_the_method": {"known_error": "On compounds with a large volume per atom in our tests, it missed measured formation enthalpies by 0.06 eV per atom and volumes by 1.7% on average. Its competing phases and elements may have used any of our builds. Put on one zero, their energies agreed within 0.13 meV per atom in nine of ten, but about one magnetic run in fifty ended in another state."}}, "run_times": {"relaxation_and_ground_state": ["The learned potential PET-MAD, first guess at the structure, which DFT may not use (14 atoms): 10 s on 4 vCPUs (AMD EPYC).", "r²SCAN+rVV10 single point, 4 runs (14 atoms): from 17 s (108 k-points, light settings) to 27 s (24 k-points, spin-polarised) on 4 vCPUs, summing to 82 s.", "r²SCAN+rVV10 single point, 9 runs: from 8 s (14 atoms, 90 k-points, spin-polarised, light settings) to 33 s (28 atoms, 60 k-points, spin-polarised, light settings) on 16 vCPUs, summing to 2.4 min.", "r²SCAN+rVV10 relaxation (14 atoms, 120 k-points, 7 steps): 13 s on 16 vCPUs (AMD EPYC).", "r²SCAN+rVV10 single point with band energies (14 atoms, 128 k-points, bands at 97 k-points): 11 s on 16 vCPUs (AMD EPYC).", "r²SCAN+rVV10 single point with density of states (14 atoms, 54 k-points, 432-point k-mesh for the density of states): 16 s on 16 vCPUs (Intel Xeon).", "r²SCAN+rVV10+SOC single point with density of states (14 atoms, 54 k-points, 432-point k-mesh for the density of states): 40 s on 16 vCPUs (AMD EPYC).", "Together these used 66 vCPU-minutes."]}}